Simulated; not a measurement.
{"formula": "Fe3N", "space_group": "C222_1", "property": "surface energy and work function", "of": {"face": "(0 1 0)", "termination": "N, with 2 Fe at 0.21 Å beneath it as cut"}, "method": {"name": "r²SCAN on a slab", "program": "dft", "known_error": "In our r²SCAN tests on four faces of Fe and Ni, work functions were 0.25 to 1.0 eV too low, and Fe's mean surface energy matched measurement; other magnets' are untested."}, "notes": ["The slab was started in the crystal's magnetic order, and no other was tried at the face.", "The surface stress is rough: in our test on one face of a metal, it went from 0.8 to 1.9 N/m with the mesh and the thickness.", "The moments are sizes, for each element's outermost atoms, however deep those lie. Each is within a sphere whose radius is about 0.4 of its atom's shortest bond, so a change in that bond at the face changes the value by that alone.", "The cut breaks 57.5 Fe–Fe (2.79 to 2.86 Å) and 19.2 Fe–N (1.92 Å) bonds per nm², for the two new faces together.", "The slab is bare and stoichiometric. A learned potential (PET-OMat) chose its cut and starting positions, from which r²SCAN relaxed it. A reconstruction may have been missed, and no other thickness was tried.", "The remaining notes are on the crystal's structure and ground state.", "r²SCAN can give a metal moments that are too large, or that the real one lacks, and can choose the wrong order."], "caution": "The crystal's structure or ground state is in some doubt; see the notes after the results.", "structure": {"cell": {"a": 4.788, "b": 8.028, "c": 4.36}, "sites": [["Fe", "4a", 0.1586, 0, 0], ["Fe", "8c", 0.1557, 0.347, 0.0137], ["N", "4b", 0, 0.8214, 0.25]], "relaxed_in": "r²SCAN", "starting_structure": "a measured one from the Crystallography Open Database", "slab": {"atoms": 32, "thickness_A": 16.1, "surface_cell": {"a": 4.36, "b": 4.79, "gamma": 90.0}}}, "values": {"surface_energy_J_per_m2": 1.77, "work_function_eV": 4.18, "tensile_surface_stress_averaged_over_directions_N_per_m": 1.6, "outer_atoms_move_out_from_slab_middle_A": {"N": -0.05}, "moment_within_spheres_of_topmost_atoms_μB": {"Fe": 2.8}, "their_moment_within_spheres_in_the_crystal_μB": {"Fe": 2.55}}, "ground_state": {"method": "r²SCAN", "program": "dft", "energy_above_hull_meV_per_atom": 76, "magnetic_order": "antiferromagnetic"}, "notes_on_the_results": {"notes": ["The remaining notes are on the crystal's structure and ground state.", "The crystal's relaxation began in space group P6_322 with 8 atoms in the primitive cell, and didn't keep that symmetry.", "Against the structure on which the magnetic orders were first compared, the lowest one's relaxation strains the crystal by up to 2.3% and shifts atoms by up to 0.10 Å."]}, "run_times": {"this_property": ["The learned potential PET-OMat, first guess at the structure, which DFT may not use (16 atoms): 11 s on 4 vCPUs (AMD EPYC).", "The learned potential PET-OMat, screening and relaxations of candidate slabs, 4 runs (at most 96 atoms): from 41 s (1 face) to 3.5 min (13 faces) on 16 vCPUs, summing to 5.9 min.", "r²SCAN relaxation in a fixed cell, 4 runs (spin-polarised, cell with vacuum): from 2.4 min (32 atoms, 72 k-points, 6 steps) to 6.7 min (48 atoms, 40 k-points, 9 steps) on 16 vCPUs (AMD EPYC), summing to 16 min.", "r²SCAN single point, 7 runs (spin-polarised): from 44 s (16 atoms, 1,404 k-points) to 4.7 min (48 atoms, 84 k-points, cell with vacuum) on 16 vCPUs (AMD EPYC), summing to 17 min.", "Together these used 10 vCPU-hours.", "These runs were for 4 cuts of its faces together."]}}